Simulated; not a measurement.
{"series": "on several surfaces: Si₂H₆ dissociates at its bond to SiH₃", "what_changes": "the surface", "about": "These values are gathered from the members' own records, and the series may have further members that aren't given here. A pair of members is compared in the methods that have both. The methods disagree on it if two put it in opposite orders, each by more than any stated margin, and it's otherwise too close to tell if one is within that margin. Signs are counted likewise. A percentage is null where the mean size is within the margin. Agreement between methods doesn't show that they're right.", "quantities": [{"quantity": "the largest rise on the whole way from the reactants to the products, any desorption included, in eV", "methods_and_checks": [{"for": ["bare Al(111)", "bare Cu(111)", "bare Ir(111)", "bare Mo(110)", "bare Pt(111)", "bare Rh(111)", "bare Ru(0001)", "bare Ta(110)", "bare TiN(100)", "bare W(110)"], "about": "Plane-wave PAW DFT on slabs in the DFT code, with no zero-point terms. A learned potential proposed the structures, r²SCAN+rVV10 converged them, and any other method is a single point on those. This sort of step missed our check against measurements. Against 10 barriers from the gas to the dissociation of H₂, CH₄ and NH₃ on elemental metals, derived from experiments, r²SCAN+rVV10 was off by 0.34 eV on average (55% of their mean size), and too low in 9. Of 24 differences over 0.3 eV between those cases, r²SCAN+rVV10 had the right sign in 24, and was off by 0.26 eV (35%) on average. Most of the references are for a rigid face, where ours relaxes. That of H₂ on Ru is on the way in from the gas, where ours is a later saddle. No precursor was checked. RPBE has no dispersion term, so can put a state that dispersion binds, as it does a large adsorbed molecule, far too high. The methods' agreement is therefore also counted without it."}, {"for": ["bare Co(0001)"], "about": "Plane-wave PAW DFT on slabs in the DFT code, with no zero-point terms. A learned potential proposed the structures, r²SCAN+rVV10 converged them, and any other method is a single point on those. This sort of step missed our check against measurements. Against 10 barriers from the gas to the dissociation of H₂, CH₄ and NH₃ on elemental metals, derived from experiments, r²SCAN+rVV10 was off by 0.34 eV on average (55% of their mean size), and too low in 9. Of 24 differences over 0.3 eV between those cases, r²SCAN+rVV10 had the right sign in 24, and was off by 0.26 eV (35%) on average. Most of the references are for a rigid face, where ours relaxes. That of H₂ on Ru is on the way in from the gas, where ours is a later saddle. No precursor was checked. The methods' agreement is therefore also counted without them."}], "members": [{"member": "bare Al(111)", "note": "Its value was withheld."}, {"member": "bare Co(0001)", "note": "No path was found."}, {"member": "bare Cu(111)", "note": "Its value was withheld."}, {"member": "bare Ir(111)", "note": "No saddle was found. Its own record lists a doubt.", "r²SCAN+rVV10": 0.0}, {"member": "bare Mo(110)", "note": "A path with no barrier was found. The rise from the adsorbed complex is unknown."}, {"member": "bare Pt(111)", "note": "No saddle was found. Its own record lists a doubt.", "r²SCAN+rVV10": 0.0}, {"member": "bare Rh(111)", "note": "No saddle was found. Its own record lists a doubt.", "r²SCAN+rVV10": 0.0}, {"member": "bare Ru(0001)", "note": "No path was found."}, {"member": "bare Ta(110)", "note": "No saddle was found. Its own record lists a doubt.", "r²SCAN+rVV10": 0.0}, {"member": "bare TiN(100)", "r²SCAN+rVV10": 0.39, "rev-vdW-DF2": 0.36, "RPBE": 0.64}, {"member": "bare W(110)", "note": "No saddle was found.", "r²SCAN+rVV10": 0.0}]}, {"quantity": "the adsorption energy, in eV", "methods_and_checks": [{"for": ["bare Al(111)", "bare Cu(111)", "bare Mo(110)", "bare TiN(100)"], "about": "Plane-wave PAW DFT on slabs in the DFT code, with no zero-point terms. A learned potential proposed the structures, r²SCAN+rVV10 converged them, and any other method is a single point on those. This sort of step missed our check against measurements. Against 10 barriers from the gas to the dissociation of H₂, CH₄ and NH₃ on elemental metals, derived from experiments, r²SCAN+rVV10 was off by 0.34 eV on average (55% of their mean size), and too low in 9. Of 24 differences over 0.3 eV between those cases, r²SCAN+rVV10 had the right sign in 24, and was off by 0.26 eV (35%) on average. Most of the references are for a rigid face, where ours relaxes. That of H₂ on Ru is on the way in from the gas, where ours is a later saddle. No precursor was checked. RPBE has no dispersion term, so can put a state that dispersion binds, as it does a large adsorbed molecule, far too high. The methods' agreement is therefore also counted without it."}, {"for": ["bare Co(0001)"], "about": "Plane-wave PAW DFT on slabs in the DFT code, with no zero-point terms. A learned potential proposed the structures, r²SCAN+rVV10 converged them, and any other method is a single point on those. This sort of step missed our check against measurements. Against 10 barriers from the gas to the dissociation of H₂, CH₄ and NH₃ on elemental metals, derived from experiments, r²SCAN+rVV10 was off by 0.34 eV on average (55% of their mean size), and too low in 9. Of 24 differences over 0.3 eV between those cases, r²SCAN+rVV10 had the right sign in 24, and was off by 0.26 eV (35%) on average. Most of the references are for a rigid face, where ours relaxes. That of H₂ on Ru is on the way in from the gas, where ours is a later saddle. No precursor was checked. The methods' agreement is therefore also counted without them."}], "members": [{"member": "bare Al(111)", "note": "Its own record lists a doubt.", "r²SCAN+rVV10": -0.29, "rev-vdW-DF2": -0.31, "RPBE": 0.14}, {"member": "bare Co(0001)", "note": "Its value was withheld."}, {"member": "bare Cu(111)", "note": "Its value was withheld."}, {"member": "bare Mo(110)", "note": "Its value was withheld."}, {"member": "bare TiN(100)", "r²SCAN+rVV10": -1.12, "rev-vdW-DF2": -0.84, "RPBE": 0.29}], "agreement": {"margin": 0.03, "all methods but RPBE": {"on_each_member's_sign": {"agree": 2, "disagree": 0}, "on_each_pair's_order": {"agree": 1, "disagree": 0}}, "all methods": {"on_each_member's_sign": {"agree": 0, "disagree": 2}, "on_each_pair's_order": {"agree": 0, "disagree": 1}}, "rev-vdW-DF2 against r²SCAN+rVV10": {"on_each_member's_sign": {"agree": 2, "disagree": 0}, "on_each_pair's_order": {"agree": 1, "disagree": 0}, "mean_difference": 0.13, "mean_absolute_difference_as_percent_of_the_mean_size": 21.3, "mean_absolute_difference_in_changes_between_members_as_percent_of_their_mean_size": 36.1}, "RPBE against r²SCAN+rVV10": {"on_each_member's_sign": {"agree": 0, "disagree": 2}, "on_each_pair's_order": {"agree": 0, "disagree": 1}, "mean_difference": 0.92, "mean_absolute_difference_as_percent_of_the_mean_size": 130.5, "mean_absolute_difference_in_changes_between_members_as_percent_of_their_mean_size": 118.1}}}, {"quantity": "the reaction energy, in eV", "methods_and_checks": [{"for": ["bare Al(111)", "bare Cu(111)", "bare Ir(111)", "bare Mo(110)", "bare Pt(111)", "bare Rh(111)", "bare Ru(0001)", "bare Ta(110)", "bare TiN(100)", "bare W(110)"], "about": "Plane-wave PAW DFT on slabs in the DFT code, with no zero-point terms. A learned potential proposed the structures, r²SCAN+rVV10 converged them, and any other method is a single point on those. This sort of step missed our check against measurements. Against 10 barriers from the gas to the dissociation of H₂, CH₄ and NH₃ on elemental metals, derived from experiments, r²SCAN+rVV10 was off by 0.34 eV on average (55% of their mean size), and too low in 9. Of 24 differences over 0.3 eV between those cases, r²SCAN+rVV10 had the right sign in 24, and was off by 0.26 eV (35%) on average. Most of the references are for a rigid face, where ours relaxes. That of H₂ on Ru is on the way in from the gas, where ours is a later saddle. No precursor was checked. RPBE has no dispersion term, so can put a state that dispersion binds, as it does a large adsorbed molecule, far too high. The methods' agreement is therefore also counted without it."}, {"for": ["bare Co(0001)"], "about": "Plane-wave PAW DFT on slabs in the DFT code, with no zero-point terms. A learned potential proposed the structures, r²SCAN+rVV10 converged them, and any other method is a single point on those. This sort of step missed our check against measurements. Against 10 barriers from the gas to the dissociation of H₂, CH₄ and NH₃ on elemental metals, derived from experiments, r²SCAN+rVV10 was off by 0.34 eV on average (55% of their mean size), and too low in 9. Of 24 differences over 0.3 eV between those cases, r²SCAN+rVV10 had the right sign in 24, and was off by 0.26 eV (35%) on average. Most of the references are for a rigid face, where ours relaxes. That of H₂ on Ru is on the way in from the gas, where ours is a later saddle. No precursor was checked. The methods' agreement is therefore also counted without them."}], "members": [{"member": "bare Al(111)", "note": "Its own record lists a doubt.", "r²SCAN+rVV10": -0.35, "rev-vdW-DF2": -0.42, "RPBE": 0.24}, {"member": "bare Co(0001)", "note": "Its own record lists a doubt. In its adsorbed state a bond of the gas is already over 20% longer.", "r²SCAN+rVV10": -3.43, "rev-vdW-DF2": -3.22, "RPBE": -1.84}, {"member": "bare Cu(111)", "note": "Its own record lists a doubt. In its adsorbed state a bond of the gas is already over 20% longer.", "r²SCAN+rVV10": -1.7, "rev-vdW-DF2": -1.16, "RPBE": -0.1}, {"member": "bare Ir(111)", "note": "Other bonds changed too, so its value isn't this step's."}, {"member": "bare Mo(110)", "note": "In its adsorbed state a bond of the gas is already over 20% longer.", "r²SCAN+rVV10": -5.11, "rev-vdW-DF2": -4.53, "RPBE": -3.5}, {"member": "bare Pt(111)", "note": "Other bonds changed too, so its value isn't this step's."}, {"member": "bare Rh(111)", "note": "Other bonds changed too, so its value isn't this step's."}, {"member": "bare Ru(0001)", "note": "Other bonds changed too, so its value isn't this step's."}, {"member": "bare Ta(110)", "note": "Its own record lists a doubt.", "r²SCAN+rVV10": -4.49, "rev-vdW-DF2": -3.82, "RPBE": -2.95}, {"member": "bare TiN(100)", "rev-vdW-DF2": -0.77, "RPBE": 0.42}, {"member": "bare W(110)", "r²SCAN+rVV10": -5.68, "rev-vdW-DF2": -4.88, "RPBE": -3.9}]}]}